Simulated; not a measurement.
{"fragment": "CH3CHOH", "formula": "C2H5O", "covered_by": "PhEt*, 3 in the cell, or 1.7 a nm²", "abbreviations": {"PhEt": "ethylbenzene, C8H10"}, "face": "Mo(110)", "about": "Part of a network of reactions for the thermal atomic layer deposition of Mo on itself. The slab was cut from the crystal at rev-vdW-DF2's lattice (a = 3.149 Å), and is 6.7 Å thick, with its lowest 50% of atoms held. In rev-vdW-DF2's tests of this slab with Cl, CO and an adatom, a finer k-mesh than the energies' moved an energy of adsorption by up to 0.03 eV (1.5%), a wider cell (where the site was the same) by 0.02 eV (0.8%), and more held layers by 0.02 eV (0.9%), where the percentages are of those energies' mean size. ", "method": "Plane-wave PAW DFT in our DFT code. rev-vdW-DF2 made the structures and vibrations, from starts that learned potentials proposed, and r²SCAN+rVV10, optB88-vdW and RPBE are single points on those structures. optB88-vdW is close kin to rev-vdW-DF2, so their agreement shows little. RPBE has no dispersion, so it binds large fragments too weakly, to the slab and to each other. A star marks what is adsorbed. Energies are electronic, with no zero-point energy unless they say so. PET-MAD ran with D3 dispersion. The slab is Mo100, with its lowest 50 atoms held, in a cell of 1.75 nm² by 25 Å, with a dipole correction. Its k-mesh is 2×2 shifted for structures and 3×3 for energies, which are extrapolated from a Gaussian smearing of 0.2 eV. Each energy had a search for lower electronic states. rev-vdW-DF2's also tested for a magnet, and the other methods have spin only where it found one. In a bond or a structure the slab's atoms are marked (s) and the layer's (l), and z is from the slab's highest atom under the layer alone. Atoms count as bonded within 1.22 times the sum of their covalent radii plus 0.1 Å, and hollows of different stacking aren't told apart. Wavenumbers are with the slab held still, so by the reduced mass the stretch of a bond to one of its atoms is too low, by up to about half where that atom is much the lighter. The layer is held still too, so the stretch of a heavy atom's bond to one of its light atoms can be several times too low. The layer's copies are spectators, and whatever the equation names is added to them. Every structure has that same count, which stay whole on the slab but are arranged anew, and its energy is taken against the layer alone, as its own search arranged it, which needn't be the lowest way. What is added can squeeze the spectators into the rest of a small cell, which can cost more than on a wide face at this coverage. Only a metal atom that is added, bare or in a complex, may bond to spectators, and not if one of its ligands is their like. Any other bond to one counts as another species, and so as another step. Whether such a layer would form, or last at a process's temperature, isn't tested here.", "the_layer_alone_in_rev-vdW-DF2": {"copies_by_their_bonds": {"C to 1 Mo (×3); C to 2 Mo (×2); C to 3 Mo": 3}}, "known_errors": ["Against 9 binding energies of H, O and small molecules on Ru, Rh and Ir, derived from measurements, the mean absolute error was 0.33 eV (29% of the mean size) in rev-vdW-DF2, 0.49 (43%) in r²SCAN+rVV10, 0.33 (29%) in optB88-vdW and 0.29 (25%) in RPBE. In rev-vdW-DF2, all of them were too strong. RPBE's error is mostly that of NH₃ and two alkanes, which it binds too weakly or not at all. In rev-vdW-DF2, 7 differences between them of over 0.2 eV (0.61 on average) were 25% off, and 100% had the right sign. So rev-vdW-DF2 missed our pass mark (0.2 eV and 25%, with differences under 50% off and 85% right in sign). Trends between faces are barely tested. No measured case had a halogen, a precursor or a large ligand, or was on Mo or a compound.", "That check is of clean faces. Among spectators only two values were checked, water's binding among O on Ru and CO's barrier to burning among O on Rh (with 0.44 of a layer, against the measured 0.5), and the mean absolute error was 0.18 eV (20% of the mean size) in rev-vdW-DF2, 0.33 (37%) in r²SCAN+rVV10, 0.18 (21%) in optB88-vdW and 0.27 (30%) in RPBE. These are too few for a pass.", "A lower arrangement may exist. A fragment that is no step's reactant has seldom had such a start.", "Of 161 random states and tops on covered faces, a search twice as long from another seed found one lower by over 0.1 eV for 29 (18%), by 1.12 eV at most, and only a higher one for 25. It found one for 1 of the 2 that had none.", "In 14 random cases with no spin in the narrower cells, VASP's r²SCAN+rVV10 gave the saddles' heights over their two ends within 0.008 eV of this program's on average (1.0% of their mean size), and 0.04 eV at worst."], "search": "The learned potential PET-MAD relaxed 73 starts, and then 32 changes to the lowest. Some were set aside, as a spectator broke up (4 starts); it broke up (3 starts); it bonded to a spectator (2 starts). Another learned potential relaxed the lowest again. DFT relaxed 4 of the proposed structures.", "reaction": "2 CH4(g) + H2O(g) → CH3CHOH* + 2.5 H2(g)", "its_energy_eV": {"covered": {"rev-vdW-DF2": 1.22, "r²SCAN+rVV10": 1.29, "optB88-vdW": 1.17, "RPBE": 2.72, "range": "1.55 eV, 97% of their mean size (0.12 eV without RPBE)", "signs": "agree"}, "clean": {"rev-vdW-DF2": 0.98, "r²SCAN+rVV10": 1.03, "optB88-vdW": 0.97, "RPBE": 2.14}}, "rise_from_the_clean_face_eV": {"rev-vdW-DF2": 0.23, "r²SCAN+rVV10": 0.25, "optB88-vdW": 0.2, "RPBE": 0.58, "range": "0.38 eV, 121% of their mean size (0.05 eV without RPBE)", "signs": "agree"}, "in_rev-vdW-DF2": {"bonded": "C to 2 Mo; H to 1 Mo; O to 1 Mo", "bonded_on_the_clean_face": "C to 2 Mo; H to 1 Mo; O to 1 Mo", "bonds_to_the_slab_Å": {"C5–Mo(s)": [2.29, 2.46], "H6–Mo(s)": [2.02], "O7–Mo(s)": [2.25]}, "own_bonds_Å": {"C1–H2": 1.1, "C1–H3": 1.11, "C1–H4": 1.1, "C1–C5": 1.52, "C5–H6": 1.16, "C5–O7": 1.52, "O7–H8": 0.98}, "bader_charge_e": -0.56, "bader_charges_e": {"C1": 0.03, "H2": 0.01, "H3": -0.0, "H4": -0.01, "C5": -0.02, "H6": -0.06, "O7": -1.04, "H8": 0.54}, "work_function_eV": {"the_layer_alone": 3.58, "with_it": 3.43}, "wavenumbers_cm-1": "108 136 166 203 241 289 366 465 480 672 941 970 1005 1089 1171 1330 1402 1427 1429 2351 2899 2974 3019 3529", "to_the_nearest_spectators_Å": ["H4–H(l) 1.91", "H2–H(l) 2.27", "H2–H(l) 2.52"], "structure_Å": "C1 0.00 0.00 3.09; H2 -0.29 -1.06 3.02; H3 -0.53 0.45 3.95; H4 1.08 0.03 3.30; C5 -0.37 0.72 1.80; H6 -1.53 0.64 1.82; O7 -0.26 2.21 2.07; H8 0.64 2.37 2.44; Mo(s) -1.82 0.26 -0.13; Mo(s) 0.83 0.19 -0.07; Mo(s) -0.04 2.82 -0.09; H(l) 2.87 0.18 2.62; H(l) 1.39 -2.33 2.19; H(l) -1.93 -2.90 2.49"}, "notes": ["Some of the clean face's values are from a cell of another width."], "run_times": ["a search for a fragment's layers with the learned potential PET-MAD (226 atoms): 3,383 s on 16 vCPUs (AMD EPYC).", "anneals by molecular dynamics, and relaxations with a learned potential, and not DFT (154 atoms): 136 s on one shared H100.", "relaxations with a learned potential, and not DFT, 2 runs (154 to 162 atoms): 2 s each on one shared H100.", "rev-vdW-DF2 relaxation of a slab in our DFT code, 9 runs (154 to 162 atoms): 256 to 524 s each on 16 vCPUs (AMD EPYC, Intel Xeon).", "a run of our DFT code that needed more memory, 3 runs (154 to 162 atoms): 186 to 393 s each on 16 vCPUs (AMD EPYC).", "rev-vdW-DF2 single point on a slab in our DFT code, with a search for lower electronic states, 3 runs (154 to 162 atoms): 259 to 944 s each on 32 vCPUs (AMD EPYC, Intel Xeon).", "a search for a fragment's poses with the learned potential PET-MAD (108 atoms): 820 s on 16 vCPUs (Intel Xeon).", "a search for a fragment's poses among spectators with the learned potential PET-MAD (162 atoms): 1,114 s on 16 vCPUs (Intel Xeon).", "rev-vdW-DF2 single point on a slab in our DFT code, with a search for lower electronic states, 2 runs (154 atoms): 61 to 548 s each on 16 vCPUs (AMD EPYC).", "r²SCAN+rVV10 single point on a slab in our DFT code, with a search for lower electronic states, 2 runs (154 to 162 atoms): 332 to 371 s each on 16 vCPUs (AMD EPYC).", "optB88-vdW single point on a slab in our DFT code, with a search for lower electronic states, 2 runs (154 to 162 atoms): 117 to 121 s each on 16 vCPUs (AMD EPYC).", "RPBE single point on a slab in our DFT code, with a search for lower electronic states, 2 runs (154 to 162 atoms): 88 to 185 s each on 16 vCPUs (AMD EPYC).", "rev-vdW-DF2 force constants of an adsorbate by finite differences in our DFT code, 2 runs (162 atoms): 1,061 to 1,168 s each on 16 vCPUs (AMD EPYC)."]}